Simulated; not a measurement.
{"formula": "CrPd9Sb2", "space_group": "P4/mmm", "property": "magnetic moments under pressure", "method": {"name": "r²SCAN, from cells of slightly less and more volume with the shape and atoms relaxed, at 0 K", "program": "dft", "known_error": "In our tests of r²SCAN on three strongly magnetic metals, the net moment's fall with pressure was within 12% of the measured one in two of them, but three times too small in YFe₂, and in 29 crystals whose d ln m/d ln V was 1 or more, another meta-GGA found no magnetic order in half, and typically differed by a factor of two in the rest."}, "notes": ["The values leave out spin–orbit coupling.", "The remaining notes are on the crystal's structure and ground state.", "r²SCAN puts the magnetic metals Cr, Fe and Co too low in energy beside many of their compounds, so one that has been made can seem unstable, most of all where that element is among its competing phases.", "r²SCAN can give a metal moments that are too large, or that the real one lacks, and can choose the wrong order."], "values": {"log_moment_slope_with_log_volume": 0.5, "hydrostatic_bulk_modulus_GPa": 162}, "structure": {"cell": {"a": 3.982, "c": 11.934}, "sites": [["Cr", "1a", 0, 0, 0], ["Pd", "1c", 0.5, 0.5, 0], ["Pd", "2e", 0, 0.5, 0.5], ["Pd", "2h", 0.5, 0.5, 0.3339], ["Pd", "4i", 0, 0.5, 0.1621], ["Sb", "2g", 0, 0, 0.3243]], "relaxed_in": "r²SCAN", "starting_structure": "a calculated one from the Alexandria database"}, "ground_state": {"method": "r²SCAN", "program": "dft", "energy_above_hull_meV_per_atom": 34, "magnetic_order": "antiferromagnetic"}, "notes_on_the_results": {"notes": ["With 2% less and more volume (steps of 0.02 in ln V), and the shape and atoms relaxed, in the same magnetic order, the pressure changes by +3.41 and −3.06 GPa, which is a bulk modulus of 162 GPa. Each 1% of volume changes a by 0.33% and c by 0.35%.", "The integral of the spin density's size, which is 0.35 μB per atom, changes by −1.02% when squeezed and by +0.99% when stretched, so d ln m/d ln V is 0.50."]}, "run_times": {"this_property": ["r²SCAN relaxation in a fixed cell, 5 runs (24 atoms, 294 k-points, spin-polarised): from 91 s (2 steps) to 3.0 min (3 steps) on 16 vCPUs (Intel Xeon), summing to 12 min."]}}